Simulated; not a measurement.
{"material": "amorphous La₅₁Zr₄₂Ge₇ oxide", "nominal_atomic_percent": {"Ge": 2.55, "La": 18.58, "O": 63.57, "Zr": 15.3}, "how_its_cells_were_made": "The learned potential PET-MAD-S 1.6 cooled 6 melts of about 99 atoms (starting temperature 3900 to 4300 K) at 87 to 280 K/ps, with its pressure corrected to DFT's, to 45% of their starting temperature, and then to 300 K in a few ps. VASP, in r²SCAN+rVV10 without spin, then relaxed each glass's atoms and volume at 0 K. Springs kept the hot anions from pairing. So fast a quench leaves more disorder than a real glass has, and the composition may really crystallise or unmix.", "cell": "Number 2 of 6. One cell's values scatter about the glass's.", "atoms_in_the_cell": {"Ge": 2, "La": 18, "O": 61, "Zr": 15}, "structure": {"method": "A learned potential's quench, last relaxed in r²SCAN+rVV10 by our DFT code.", "cubic_cell_side_angstrom": 11.391, "positions_angstrom": {"Ge": [[8.53, 6.12, 0.94], [10.08, 0.86, 8.07]], "La": [[5.44, 2.44, 1.24], [11.03, 6.38, 10.38], [2.11, 10.42, 4.17], [3.85, 0.34, 8.77], [3.39, 4.66, 7.35], [5.09, 6.67, 11.04], [5.11, 5.68, 3.45], [5.25, 8.81, 5.36], [11.08, 4.3, 2.56], [10.94, 4.93, 6.19], [1.87, 7.28, 1.95], [7.54, 6.38, 7.18], [1.69, 0.91, 0.91], [8.71, 7.7, 4.03], [10.0, 9.83, 0.41], [4.73, 2.07, 5.19], [10.92, 9.16, 6.84], [2.58, 4.28, 11.28]], "O": [[7.13, 1.77, 5.77], [1.4, 6.22, 6.9], [8.86, 0.68, 0.44], [0.97, 8.43, 3.86], [0.51, 8.25, 0.27], [3.58, 7.57, 3.92], [0.22, 10.97, 2.39], [0.0, 2.71, 0.62], [3.25, 10.98, 2.29], [6.83, 6.11, 1.33], [7.5, 1.61, 8.38], [3.2, 6.31, 9.39], [6.64, 7.0, 4.92], [4.46, 2.54, 7.85], [1.87, 8.89, 6.29], [2.25, 2.09, 10.02], [8.58, 4.01, 5.19], [0.83, 5.52, 0.87], [0.9, 5.75, 4.12], [3.78, 5.77, 1.47], [7.06, 10.31, 4.93], [10.11, 1.84, 9.56], [3.25, 2.65, 1.41], [0.77, 4.5, 9.59], [0.52, 10.83, 10.76], [4.95, 4.23, 10.53], [0.47, 0.67, 7.89], [3.17, 9.41, 8.88], [7.41, 2.63, 10.82], [5.59, 9.45, 2.77], [9.78, 9.41, 4.97], [6.21, 11.39, 0.89], [6.19, 3.68, 3.27], [8.8, 9.74, 2.52], [8.69, 0.82, 3.63], [0.72, 8.22, 8.97], [5.02, 11.24, 6.47], [6.1, 1.23, 3.29], [6.18, 10.85, 8.87], [3.9, 7.07, 6.62], [8.38, 10.13, 10.13], [6.79, 6.97, 9.28], [10.03, 2.13, 6.82], [9.47, 6.14, 2.46], [9.69, 7.05, 6.21], [9.19, 10.88, 7.52], [6.94, 8.96, 7.26], [3.25, 8.47, 0.48], [1.32, 3.22, 7.22], [6.55, 4.25, 7.65], [0.13, 11.28, 5.24], [3.24, 10.95, 11.02], [5.29, 1.42, 10.27], [9.32, 4.8, 0.03], [8.94, 3.1, 2.18], [9.08, 7.51, 11.38], [9.25, 4.71, 7.8], [2.56, 1.17, 5.22], [4.05, 4.33, 5.23], [0.04, 3.0, 4.55], [5.71, 8.97, 10.94]], "Zr": [[7.83, 2.67, 3.84], [5.91, 3.08, 9.25], [6.98, 11.22, 6.87], [2.0, 7.14, 5.1], [10.15, 10.91, 3.74], [0.76, 1.74, 5.85], [0.67, 2.62, 9.1], [9.39, 2.62, 0.24], [2.58, 7.71, 8.05], [7.03, 10.86, 2.94], [8.19, 3.13, 7.04], [4.53, 10.02, 1.0], [1.82, 9.38, 10.52], [7.24, 0.52, 10.48], [6.94, 8.98, 9.36]]}}, "density": {"method": "The volume that VASP's r²SCAN+rVV10 gave after the learned potential's quench.", "known_error": "It was 4% from the measured density (root mean square) in 45 oxide glasses and dense films.", "g_per_cm3": 5.61}, "thermal_conductivity": {"method": "Calculated by the harmonic theory of Allen and Feldman, in r²SCAN+rVV10 without spin, by our plane-wave PAW DFT code. That relaxed the cell's atoms again at its volume, to 0.003 eV/Å, and found its force constants by perturbation theory, at 500 eV and Γ. They were interpolated to 4×4×4 wavevectors, with the long-ranged forces of the Born charges. A mode's diffusivity sums its couplings to the others by the heat flux, and we gave that sum's delta function a Gaussian's standard deviation of 0.98 meV, which is four spacings of the lower half of the modes. The modes have Bose–Einstein statistics, and the structure is frozen at every temperature. Anharmonicity, the long free paths of sound waves, any electrons' heat and a film's interfaces are left out.", "known_error": "It usually reads low, and it failed its check on films. For about 55 bulk oxide glasses at room temperature, it gave a median 0.8 of the measured value, and 0.65 to 1.1 for eight in ten. About a quarter of those were measured as diffusivities, which we multiplied by our own heat capacities. For 19 oxide and nitride films the median was 0.8 too, but that range was 0.5 to 1.6, and it predicted the changes between one laboratory's films no better than assuming none. In–Zn and In–Ga–Zn oxides read 0.45 to 0.75, and no oxide of Hf or Zr could be checked. Other temperatures are nearly unchecked, and the cold values can be much lower still, as Si₃N₄'s was at 100 K.", "at_300_k_w_per_m_k": 0.744, "along_x_y_and_z_at_300_k_w_per_m_k": [0.714, 0.779, 0.738], "by_temperature_w_per_m_k": {"100 K": 0.403, "150 K": 0.54, "200 K": 0.635, "250 K": 0.699, "300 K": 0.744, "400 K": 0.797, "500 K": 0.826, "600 K": 0.843}}, "dielectric_response": {"method": "Perturbation theory in r²SCAN+rVV10 by our DFT code, on a shifted 2×2×2 mesh, with the ions' part from the harmonic modes at Γ. One soft mode can dominate that part in a cell.", "known_error": "These weren't themselves checked against measurements. In 356 oxide cells both constants were a median 2% above those of a method in VASP, whose static constant erred by about 25% against measured oxides. That one was 1.6 to 1.8 times too high for five of nine films with much La or Zr, and only 0.4 to 0.6 of the four highest measured constants, those of Nb₂O₅, SrTa₂O₆, LaLuO₃ and a bismuth borate.", "electronic_dielectric_constant": 4.15, "static_dielectric_constant": 20.1, "mean_born_charges_e": {"Ge": 3.26, "La": 4.16, "O": -2.51, "Zr": 4.78}}, "notes_on_the_results": {"remarks": ["1 of the 6 melts showed Bragg peaks at first, and ended amorphous only when cooled again, faster."]}, "run_times": ["r²SCAN+rVV10 relaxation, perturbation theory with a field and Allen–Feldman sums in our DFT code (96 atoms): 563 s on 16 vCPUs (AMD EPYC)."]}